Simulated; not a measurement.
{"formula": "K2AuTlO", "space_group": "P2_1/m", "property": "effective masses", "method": {"name": "r²SCAN+rVV10 without spin–orbit coupling or phonons, as the bare bands' conductivity masses, averaged over each edge's carriers at 300 K", "program": "The DFT code and BoltzTraP2 26.3.1", "known_error": "In our tests against HSE06 with spin–orbit coupling, r²SCAN's mean masses were 8% off for the electrons of 12 semiconductors and 13% off for the holes of nine, which were mostly too light."}, "notes": ["A carrier's mass is the harmonic mean over directions.", "The distance to the next band is the least at one k-point, among the states within 0.1 eV of the edge.", "Spin–orbit coupling on its heavy atoms can change the masses markedly.", "Coordinates of k are in the reciprocal axes of the conventional cell.", "The remaining notes are on the crystal's structure and ground state.", "Without spin–orbit coupling, a narrow gap in r²SCAN+rVV10 of a compound of Sb, Te, Hg or Tl can be too wide as well as too narrow."], "values": {"electron_mass_mₑ": 0.43, "electron_masses_by_direction_mₑ": {"along b": 0.18, "at 16° from [101]": 0.9, "at 18° from [10−1]": 5.4}, "electron_density_of_states_mass_mₑ": 1.5, "effective_density_of_conduction_states_at_300_K_per_cm3": 4.5e+19, "conduction_bottom_at": "near k = (0.05, 0.43, −0.01)", "distance_to_the_next_conduction_band_eV": 0.31, "hole_mass_mₑ": 0.81, "hole_masses_by_direction_mₑ": {"at 4° from [101]": 0.39, "at 2° from [10−1]": 1.6, "along b": 2.2}, "hole_density_of_states_mass_mₑ": 2.4, "effective_density_of_valence_states_at_300_K_per_cm3": 9.1e+19, "valence_top_at": "near k = (0.19, 0.06, −0.31)", "distance_to_the_next_valence_band_eV": 1.13}, "structure": {"cell": {"a": 8.119, "b": 4.126, "c": 8.432, "beta": 102.51}, "sites": [["K", "2e", 0.1311, 0.25, 0.4208], ["K", "2e", 0.2145, 0.25, 0.8648], ["Au", "2e", 0.6785, 0.25, 0.813], ["Tl", "2e", 0.5439, 0.25, 0.3619], ["O", "2e", 0.8073, 0.25, 0.3486]], "relaxed_in": "r²SCAN+rVV10", "starting_structure": "a calculated one from the Alexandria database"}, "ground_state": {"method": "r²SCAN+rVV10", "program": "dft", "energy_above_hull_meV_per_atom": 112, "magnetic_order": "none"}, "run_times": {"this_property": ["r²SCAN+rVV10 single point with band energies, 6 runs (10 atoms, 80 k-points): from 12 s (bands at 63 k-points) to 29 s (bands at 320 k-points) on 16 vCPUs (Intel Xeon), summing to 1.7 min.", "r²SCAN+rVV10 single point with band energies (10 atoms, 80 k-points, bands at 2 k-points): 16 s on 4 vCPUs (Intel Xeon).", "BoltzTraP2, band interpolation and Boltzmann transport (10 atoms, 3 bands, 802 irreducible k-points): 26 s on 4 vCPUs (Intel Xeon).", "Together these used 31 vCPU-minutes."]}}